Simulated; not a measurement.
{"formula": "V5Mo4Rh", "space_group": "P4/mmm", "property": "orbital make-up of the electronic states", "method": {"name": "r²SCAN, with Löwdin's projections of the states", "program": "our DFT code", "known_error": "In our tests on 61 crystals, our DFT code and VASP agreed within 0.05 eV on a centre and 1 point on a share nine times in ten, but another choice of orbitals often changes a share by 10 to 60% of itself, and typically moves a centre by 0.1 eV, or by 0.3 for an early metal's d and 0.7 for a metal's p."}, "notes": ["Our DFT code projects the states on free atoms' orbitals, made orthogonal by Löwdin's method, and our own script averages over energy, so counts and shares are approximate.", "A shell's centre is the mean energy of the middle 80% of its filled states, over all its element's atoms, and its marks are the means around their 10% and 90% points. Its count includes its share of the bonds, so a formally empty shell has one too.", "Energies are from the Fermi level, and states are counted down to −12 eV, or −17 for V 3d and Mo 4d. A shell may have gaps between its marks, so its centre is a mean and needn't be a level. Weight in a distant band can pull a mark far out, and the centre too.", "Densities of states are of both spins, and are converged to about 5%, except beside narrow peaks and in dips. Those at the Fermi level are averaged over about 0.1 eV, so beside a steep edge they take in its tail.", "The rest of the states lies in shells that aren't named, such as most elements' outer s, or in no orbital, as between the atoms. Most metals' empty p shells aren't projected on, so their neighbours' counts and shares take in part of that weight."], "values": {"filled_shells": {"V 3d": {"electrons_per_atom": 3.8, "centre_eV": -1.93, "lower_mark_eV": -4.0, "upper_mark_eV": -0.5}, "Mo 4d": {"electrons_per_atom": 5.4, "centre_eV": -2.34, "lower_mark_eV": -4.0, "upper_mark_eV": -0.7}, "Rh 4d": {"electrons_per_atom": 8.3, "centre_eV": -3.6, "lower_mark_eV": -4.9, "upper_mark_eV": -1.6}}, "states_at_the_fermi_level_per_eV_per_atom": 0.68, "mean_states_per_eV_per_atom_in_ranges_from_the_fermi_level": {"−1.5 to 0 eV": 1.13, "−0.3 to 0 eV": 0.64, "0 to 0.3 eV": 0.97, "0 to 1.5 eV": 0.92}, "shares_at_the_fermi_level_percent": {"V 3d": 52, "Mo 4d": 23, "Rh 4d": 10, "the rest": 14}, "states_at_the_fermi_level_per_eV_per_atom_of_its_element": {"V 3d": 0.71, "Mo 4d": 0.4, "Rh 4d": 0.72}}, "structure": {"cell": {"a": 3.051, "c": 15.228}, "sites": [["V", "1a", 0, 0, 0], ["V", "2g", 0, 0, 0.2017], ["V", "2g", 0, 0, 0.3979], ["Mo", "2h", 0.5, 0.5, 0.1003], ["Mo", "2h", 0.5, 0.5, 0.3026], ["Rh", "1d", 0.5, 0.5, 0.5]], "relaxed_in": "r²SCAN", "starting_structure": "a calculated one from the Alexandria database"}, "ground_state": {"method": "r²SCAN", "program": "our DFT code", "energy_above_hull_meV_per_atom": 40, "magnetic_order": "none"}, "notes_on_the_results": {"notes": ["Within 1.5 eV of the Fermi level the density of states, per eV and atom and averaged over about 0.1 eV, is highest (1.47) at −0.75 eV. Within 1.5 eV of the Fermi level it is lowest (0.63) at −0.05 eV."]}, "run_times": {"this_property": ["Our DFT code, r²SCAN single point with density of states (10 atoms, 432 k-points, 2,205-point k-mesh for the density of states): 18 s on 16 vCPUs (AMD EPYC)."]}}